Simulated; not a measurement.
{"formula": "CaNiPtGe2", "space_group": "I-4m2", "property": "optical response and colour of a metal", "method": {"name": "r²SCAN", "program": "dft", "known_error": "In our tests on 21 metals, its reflectance near 633 nm missed the measured one by 4 percentage points in the median, but by 19 to 28 in copper, TiN and AuAl₂, and in an earlier test by 38 in VN."}, "notes": ["The spectrum is that of independent particles, without local fields or spin–orbit coupling. The free electrons' damping isn't calculated, but taken as 0.1 eV. The transitions between bands are smeared by 0.1 eV, and their lifetimes, which would smooth peaks and dips, are left out.", "A reflectance is a flat surface's at normal incidence, and the colour is that of its mirror reflection in daylight. They and ε are means over polarisations. The film is free-standing and has that mean ε, and the sunlight is AM1.5G. The sphere is far smaller than the wavelength, and a value for a range is a mean over photon energy. The dip is the lowest clear local minimum from 390 to 750 nm, and its place is only rough.", "The lowest plasmon is taken as the first energy at which ε₁ rises through zero with an ε₂ under 2, or under 5 if that zero is sharp. The strongest peak of energy loss can lie far higher. Over 8 eV ε₁ often grazes zero, so the plasmon can be many eV wide, and another zero could have counted. Its energy hasn't been tested against measurement."], "values": {"unscreened_plasma_energy_of_free_electrons_eV": 5.03, "least_unscreened_plasma_energy_over_polarisations_eV": 4.98, "polarisation_of_plasmon_and_onset": "none, as they are those of the mean ε", "lowest_plasmon_eV": 15.58, "interband_onset_eV": null, "reflectance_percent": {"450 nm": 44, "550 nm": 39, "633 nm": 49, "650 nm": 53}, "permittivity_at_633_nm": {"ε1": -2.7, "ε2": 9.2}, "dip_in_reflectance": {"wavelength_nm": 510, "reflectance_percent": 38}, "interband_ε2": {"0.5 eV": 63, "0.75 eV": 40, "1 eV": 22, "1.25 eV": 14, "1.5 eV": 10, "2 eV": 8.5, "3 eV": 11, "5 eV": 7.0}, "plasmonic_quality_−ε1/ε2_at_633_nm": 0.29, "colour_CIELAB": {"L*": 70, "a*": 7, "b*": -3, "C*": 8}, "sunlight_absorbed_by_an_opaque_piece_percent": 41, "daylight_through_a_10_nm_film_percent": 42, "width_of_hyperbolic_range_eV": 0.0, "absorption_of_a_small_sphere_in_water_um2_per_um3": {"400 to 700 nm": 22, "700 to 1350 nm": 7.8}, "mean_interband_ε2_from_800_to_2500_nm": 27}, "structure": {"cell": {"a": 4.157, "c": 10.217}, "sites": [["Ca", "2a", 0, 0, 0], ["Ni", "2c", 0, 0.5, 0.25], ["Pt", "2d", 0, 0.5, 0.75], ["Ge", "4e", 0, 0, 0.3748]], "relaxed_in": "r²SCAN", "starting_structure": "a calculated one from the Alexandria database"}, "ground_state": {"method": "r²SCAN", "program": "dft", "energy_above_hull_meV_per_atom": 36, "magnetic_order": "none"}, "notes_on_the_results": {"notes": ["The free electrons' plasma energy is 5.03 eV (5.0 across c and 5.1 along c). The mean ε₁ first rises through zero at 2.11 eV, but with an ε₂ of 8.6 that is too damped to count as a plasmon. The lowest zero that is sharp, or has little loss, is the plasmon at 15.58 eV.", "Up to 8 eV, the mean ε₂ of the transitions between bands has local peaks of 12 at 2.8 eV and 7.4 at 4.9 eV. It is already over 1 at 0.3 eV, the lowest energy that is looked at, so no onset is given. A clear window, in which it stays under 1 just above the plasmon, is looked for only where the plasmon lies under 5 eV.", "Between 0.5 and 5 eV, a small sphere of it in water absorbs with its most prominent peak at 3.93 eV, where its cross-section for each volume is 55 μm² per μm³ and ε is −0.42 + 5.2i for the polarisation that absorbs most. The sphere's plasmon needs ε₁ near −3.5 and a small ε₂.", "From 5.51 eV to 6.56 eV, ε₁ is negative for one polarisation and positive for another, and that is the widest of several such stretches. But to count as hyperbolic it has to be larger in size than ε₂ in both, and no such range is 0.05 eV wide. Within that stretch it comes nearest at 6.24 eV, where ε is 0.88 + 6.4i across c and −0.83 + 6.6i along c."]}, "run_times": {"this_property": ["r²SCAN single point with independent-particle optics (5 atoms, 864 k-points, 81 bands, k·p interpolation between the k-points): 73 s on 4 vCPUs (AMD EPYC)."]}}